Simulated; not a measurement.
{"formula": "Co2GeAs", "space_group": "P2_1/c", "property": "orbital make-up of the electronic states", "method": {"name": "r²SCAN, with Löwdin's projections of the states", "program": "our DFT code", "known_error": "In our tests on 61 crystals, our DFT code and VASP agreed within 0.05 eV on a centre and 1 point on a share nine times in ten, but another choice of orbitals often changes a share by 10 to 60% of itself, and typically moves a centre by 0.1 eV, or by 0.3 for an early metal's d and 0.7 for a metal's p."}, "notes": ["Our DFT code projects the states on free atoms' orbitals, made orthogonal by Löwdin's method, and our own script averages over energy, so counts and shares are approximate.", "A shell's centre is the mean energy of the middle 80% of its filled states, over all its element's atoms, and its marks are the means around their 10% and 90% points. Its count includes its share of the bonds, so a formally empty shell has one too.", "Energies are from the Fermi level, and states are counted down to −12 eV, or −17 for Ge 4s, Ge 4p, As 4s and As 4p. A shell may have gaps between its marks, so its centre is a mean and needn't be a level. Weight in a distant band can pull a mark far out, and the centre too.", "Densities of states are of both spins, and are converged to about 5%, except beside narrow peaks and in dips. Those at the Fermi level are averaged over about 0.1 eV, so beside a steep edge they take in its tail.", "The rest of the states lies in shells that aren't named, such as most elements' outer s, or in no orbital, as between the atoms. Most metals' empty p shells aren't projected on, so their neighbours' counts and shares take in part of that weight."], "structure": {"cell": {"a": 6.818, "b": 5.854, "c": 5.187, "beta": 90}, "sites": [["Co", "4e", 0.1169, 0.2035, 0.4973], ["Co", "4e", 0.3666, 0.7006, -0.0002], ["Ge", "4e", 0.3795, 0.0886, 0.197], ["As", "4e", 0.1296, 0.5773, 0.3044]], "relaxed_in": "r²SCAN", "starting_structure": "a calculated one from the Alexandria database"}, "values": {"filled_shells": {"Co 3d": {"electrons_per_atom": 8.0, "centre_eV": -1.87, "lower_mark_eV": -4.0, "upper_mark_eV": -0.7}, "Ge 4s": {"electrons_per_atom": 1.5, "centre_eV": -8.97, "lower_mark_eV": -11.3, "upper_mark_eV": -4.6}, "Ge 4p": {"electrons_per_atom": 2.8, "centre_eV": -3.85, "lower_mark_eV": -8.4, "upper_mark_eV": -1.5}, "As 4s": {"electrons_per_atom": 1.6, "centre_eV": -12.06, "lower_mark_eV": -13.9, "upper_mark_eV": -7.1}, "As 4p": {"electrons_per_atom": 3.5, "centre_eV": -4.67, "lower_mark_eV": -7.7, "upper_mark_eV": -2.1}}, "states_at_the_fermi_level_per_eV_per_atom": 0.2, "mean_states_per_eV_per_atom_in_ranges_from_the_fermi_level": {"−1.5 to 0 eV": 1.22, "−0.3 to 0 eV": 0.27, "0 to 0.3 eV": 0.2, "0 to 1.5 eV": 0.43}, "shares_at_the_fermi_level_percent": {"Co 3d": 71, "As 4p": 11, "Ge 4p": 10, "As 4s": 2, "Ge 4s": 2, "the rest": 4}, "states_at_the_fermi_level_per_eV_per_atom_of_its_element": {"Co 3d": 0.29, "Ge 4s": 0.015, "Ge 4p": 0.082, "As 4s": 0.017, "As 4p": 0.085}}, "ground_state": {"method": "r²SCAN", "program": "our DFT code", "energy_above_hull_meV_per_atom": 0, "magnetic_order": "none"}, "notes_on_the_results": {"notes": ["Within 1.5 eV of the Fermi level the density of states, per eV and atom and averaged over about 0.1 eV, is highest (2.22) at −0.90 eV. It stays above half of that from −1.28 to −0.53 eV. Within 1.5 eV of the Fermi level it is lowest (0.19) at +0.10 eV."]}, "run_times": {"this_property": ["Our DFT code, r²SCAN single point with density of states (16 atoms, 210 k-points, 1,430-point k-mesh for the density of states): 1.9 min on 16 vCPUs (Intel Xeon)."]}}